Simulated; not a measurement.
{"formula": "Li2W(PO4)2", "space_group": "P2_1/c", "property": "relaxed structure and formation energy", "method": {"name": "r²SCAN+U (U = 3 eV on W)", "program": "dft", "known_error": "On oxides and halides with a U in our tests, it missed measured formation enthalpies by 0.03 eV per atom and volumes by 1% on average. Its competing phases and elements may have used any of our builds. Put on one zero, their energies agreed within 0.13 meV per atom in nine of ten, but about one magnetic run in fifty ended in another state."}, "notes": ["The values with spin–orbit coupling rest on a further run, with no atom moved and the spins started along c. All the others leave it out.", "The hull is built from a list of measured and predicted phases of these elements, in the same method. Most of those were relaxed by a learned potential and then loosely by DFT, which in a few left the potential's cell as it was.", "The energies of the metals with a U, and of O₂, F₂ and Cl₂, each have a shift that is fitted to measured formation enthalpies.", "A label such as O1 counts that element's sites, in the structure's order.", "The formation energy is relative to bcc Li, W's fitted energy, black P (measured enthalpies usually start from red P or else from white P, which lies higher) and O₂'s fitted energy.", "The formation energy isn't corrected for spin–orbit coupling.", "The gap in r²SCAN+U may be too narrow, but a U on Mo or W can also open a gap in a crystal that is really a metal.", "The magnetic orders were compared without spin–orbit coupling, which is strong on W, and can change which is lowest.", "r²SCAN+U can choose the wrong magnetic order, or give one to a crystal that really has none."], "caution": "Some of these results are doubtful; see the notes after them.", "values": {"formation_energy_eV_per_atom": -2.448, "energy_above_hull_meV_per_atom": 5, "band_gap_eV": 2.12, "gap_is_direct": false, "least_direct_gap_eV": 2.17, "density_g_per_cm3": 4.22, "volume_Å3_per_atom": 11.73, "magnetic_order": "ferromagnetic", "kind_of_order_is_decided_in_this_method": true, "net_moment_μB_per_formula_unit": 2.0, "band_gap_with_spin_orbit_eV": 2.11, "dimensions_of_bonding": 3, "is_polar": false, "nearest_neighbours_Å": {"P–O": 1.49, "Li–O": 1.82, "W–O": 2.03}, "neighbours": {"Li": "5 O at 1.82 to 2.23 Å", "W": "6 O (2 at 2.03, 2 at 2.05 and 2 at 2.09 Å) [WO₆ octahedron, angles 81 to 99°]", "P": "4 O at 1.49 to 1.57 Å", "O1": "1 P at 1.49 Å and 2 Li at 1.82 and 1.90 Å", "O2, O3 and O4": "1 P at 1.54 to 1.57 Å, 1 W at 2.03 to 2.09 Å and 1 Li at 2.06 to 2.23 Å"}, "shortest_distances_of_other_pairs_Å": {"Li–Li": 2.62, "Li–W": 3.07}, "lowest_mixture_of_other_formulas": [{"formula": "LiW2(PO4)3", "space_group": "P2_1/c", "share_of_atoms": 0.692, "formation_energy_eV_per_atom": -2.36, "structure_is_from": "the Materials Project"}, {"formula": "Li3PO4", "space_group": "Pmn2_1", "share_of_atoms": 0.308, "formation_energy_eV_per_atom": -2.662, "structure_is_from": "the Materials Project"}], "energy_above_that_mixture_meV_per_atom": 5}, "structure": {"cell": {"a": 5.07, "b": 7.934, "c": 8.959, "beta": 122.21}, "sites": [["Li", "4e", 0.0157, 0.1277, 0.4121], ["W", "2a", 0, 0, 0], ["P", "4e", 0.3363, 0.195, 0.801], ["O", "4e", 0.1926, 0.0721, 0.6529], ["O", "4e", 0.2036, 0.123, 0.2368], ["O", "4e", 0.2714, 0.157, 0.9474], ["O", "4e", 0.3016, 0.6957, 0.6108]], "relaxed_in": "r²SCAN+U (U = 3 eV on W)", "before_relaxation": {"source": "a calculated one from the Alexandria database", "space_group": "P2_1/c", "cell": {"a": 5.164, "b": 8.074, "c": 9.182, "beta": 122.38}, "sites": [["Li", "4e", 0.0087, 0.1302, 0.4119], ["W", "2a", 0, 0, 0], ["P", "4e", 0.3297, 0.1941, 0.7983], ["O", "4e", 0.19, 0.0729, 0.6518], ["O", "4e", 0.2052, 0.1247, 0.2354], ["O", "4e", 0.2563, 0.1576, 0.9389], ["O", "4e", 0.3101, 0.6931, 0.6092]]}}, "notes_on_the_results": {"notes": ["DFT reaches this structure both by itself and after a learned potential has taken the relaxation's first steps. No distortion of lower symmetry was looked for, except any that an order of spins or orbitals brings, so the crystal may be unstable against one.", "Through its 5 O, Li shares edges with 1 Li, 1 W and 1 P, and corners with 1 W and 3 P. Through its 6 O, W shares edges with 2 Li, and corners with 2 Li and 6 P. Through its 4 O, P shares an edge with 1 Li, and corners with 3 Li and 3 W.", "Learned potentials relaxed some other structures of this formula and put them higher, and DFT didn't calculate them, so one may still be lower.", "Occupations of the d shells' natural orbitals, out of 1 for each spin, with U = 3 eV on W: W, majority 0.98 × 2, 0.33, 0.29, 0.23 and minority 0.30, 0.28, 0.17, 0.12, 0.11.", "The electrons with a U may settle in several states, and this is the lowest that a search found in this cell.", "The band gap is indirect, from the zone-boundary point k = (0.5, 0, 0) to Γ. Both edges of the gap belong to the majority spin. The least direct gap within one spin lies at the zone-boundary point k = (0.5, 0, 0). Here k is in the reciprocal axes of the conventional cell."]}, "run_times": {"relaxation_and_ground_state": ["The learned potential PET-MAD, first guess at the structure, which DFT may not use (26 atoms): 27 s on 4 vCPUs (AMD EPYC).", "r²SCAN+U single point, 20 runs (spin-polarised): from 8 s (26 atoms, 36 k-points) to 2.5 min (52 atoms, 96 k-points) on 16 vCPUs, summing to 14 min.", "r²SCAN+U single point, 3 runs (26 atoms, light settings): from 18 s (45 k-points) to 27 s (20 k-points, spin-polarised) on 4 vCPUs (Intel Xeon), summing to 65 s.", "r²SCAN+U search for the lowest filling of the orbitals, 3 runs (26 atoms, 12 k-points, spin-polarised, light settings): 54 s to 6.4 min each on 4 vCPUs (Intel Xeon), summing to 10 min.", "r²SCAN+U relaxation, 2 runs (26 atoms, spin-polarised): 25 s (24 k-points, 8 steps) and 89 s (36 k-points, 18 steps) on 16 vCPUs (Intel Xeon).", "r²SCAN+U single point with band energies, 4 runs (26 atoms, spin-polarised): from 18 s (24 k-points, bands at 17 k-points) to 65 s (192 k-points, bands at 10 k-points) on 16 vCPUs (Intel Xeon), summing to 3.4 min.", "r²SCAN+U+SOC single point with band energies (26 atoms, 24 k-points, bands at 17 k-points): 54 s on 16 vCPUs (Intel Xeon).", "Together these used 6.2 vCPU-hours."]}}